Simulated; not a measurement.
{"formula": "Rb4AsH", "space_group": "C2/c", "property": "band gap", "method": {"name": "HSE06, without phonons or spin–orbit coupling, but for the values that name the coupling", "program": "dft", "known_error": "In our tests on 27 semiconductors to which it gave under 1 eV, HSE06 missed the measured gap by 0.2 eV on average."}, "notes": ["HSE06's band edges were sought on its k-mesh, at points where the ground state's bands lie at or near their edges, and where its own levels pointed to a narrower gap. So a place that symmetry doesn't fix is usually taken from those bands, and is only rough.", "Coordinates of k are in the reciprocal axes of the conventional cell."], "structure": {"cell": {"a": 10.12, "b": 16.571, "c": 7.52, "beta": 127.76}, "sites": [["Rb", "8f", 0.1381, 0.2063, 0.1258], ["Rb", "8f", 0.237, 0.4739, 0.2605], ["As", "4e", 0, 0.6323, 0.25], ["H", "4e", 0, 0.0732, 0.25]], "relaxed_in": "r²SCAN+rVV10", "starting_structure": "a calculated one from the Alexandria database"}, "values": {"band_gap_eV": 0.89, "gap_type": "indirect", "valence_top_at": "zone-boundary point k = (0, 1, 0)", "conduction_bottom_at": "Γ", "least_direct_gap_eV": 1.02, "least_direct_gap_at": "near k = (0.14, 0, 0.02)", "band_gap_with_spin_orbit_eV": 0.88}, "ground_state": {"method": "r²SCAN+rVV10", "program": "dft", "energy_above_hull_meV_per_atom": 56, "band_gap_eV": 0.65, "magnetic_order": "none"}, "notes_on_the_results": {"notes": ["The gap with spin–orbit coupling is HSE06's, less the 0.01 eV that the coupling takes from the gap in r²SCAN on this structure."]}, "run_times": {"this_property": ["HSE06 single point with band energies (12 atoms, 36 k-points, bands at 8 k-points): 28 s on 32 vCPUs (Intel Xeon).", "r²SCAN single point, 2 runs (12 atoms): 12 s (3×3×3 k-mesh) and 21 s (90 k-points) on 4 vCPUs (Intel Xeon).", "r²SCAN single point with band energies, 3 runs (12 atoms, 54 k-points): from 7 s (bands at 32 k-points) to 14 s (bands at 39 k-points) on 16 vCPUs (Intel Xeon), summing to 32 s.", "r²SCAN+SOC single point with band energies (12 atoms, 36 k-points, with a search for the band edges over many further k-points): 18 s on 16 vCPUs (Intel Xeon).", "Together these used 30 vCPU-minutes.", "Of these, the runs added for a study of the band edges with spin–orbit coupling (methods run: r²SCAN, r²SCAN+SOC) used 16 vCPU-minutes.", "A calculation may also rest on runs that weren't added for it."]}}